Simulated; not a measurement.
{"formula": "Li2PbGeS4", "space_group": "I-42m", "property": "band gap", "method": {"name": "HSE06, without phonons or spin–orbit coupling, but for the values that name the coupling", "program": "dft", "known_error": "In our tests on 56 compounds of Tl, Pb or Bi, HSE06 without spin–orbit coupling missed the measured gap by 0.5 eV on average, and was usually too wide."}, "notes": ["HSE06's band edges were sought on its k-mesh, at points where the ground state's bands lie at or near their edges, and where its own levels pointed to a narrower gap. So a place that symmetry doesn't fix is usually taken from those bands, and is only rough.", "The change that spin–orbit coupling makes to the gap is from HSE06 made self-consistent with it.", "In our tests on 16 gaps under 4 eV, HSE06 with the coupling was 0.2 eV narrower than measured on average, and it can be 1 eV narrower in an ionic crystal.", "Coordinates of k are in the reciprocal axes of the conventional cell."], "structure": {"cell": {"a": 6.523, "c": 7.872}, "sites": [["Li", "4d", 0, 0.5, 0.25], ["Pb", "2a", 0, 0, 0], ["Ge", "2b", 0, 0, 0.5], ["S", "8i", 0.197, 0.197, 0.3388]], "relaxed_in": "r²SCAN", "starting_structure": "a measured one from the Crystallography Open Database"}, "values": {"band_gap_eV": 3.05, "gap_type": "indirect", "valence_top_at": "zone-boundary point k = (0.5, 0, 0.5)", "conduction_bottom_at": "near k = (0.69, 0, 0.17)", "least_direct_gap_eV": 3.09, "least_direct_gap_at": "near k = (0.69, 0, 0.17)", "band_gap_with_spin_orbit_eV": 2.14, "least_direct_gap_with_spin_orbit_eV": 2.19}, "measured": ["The measured optical gap is 2.41 eV, reported as an indirect gap, at an unstated temperature, taken here to be of the form with space group I-42m (Aitken et al., Chemistry of Materials, 2001).", "A measured optical gap includes the effect of vibrations, which usually narrow it, by as much as 1 eV in the widest gaps. The exciton's binding lowers it too, and only some calculations include that. It can lie above a calculated one where the gap is indirect or forbidden, or where it is read from a Tauc plot, which depends on the kind of transition that is assumed.", "Measured: band gap 2.41 eV (tetragonal)."], "ground_state": {"method": "r²SCAN", "program": "dft", "energy_above_hull_meV_per_atom": 0, "band_gap_eV": 2.64, "band_gap_with_spin_orbit_eV": 1.75, "magnetic_order": "none"}, "run_times": {"this_property": ["HSE06 single point with band energies, 2 runs (8 atoms): 11 s (3×3×3 k-mesh, bands at 3 k-points) and 22 s (75 k-points, bands at 9 k-points) on 16 vCPUs (AMD EPYC).", "HSE06+SOC single point with band energies (8 atoms, 3×3×3 k-mesh, bands at 3 k-points): 72 s on 16 vCPUs (AMD EPYC).", "Together these used 28 vCPU-minutes."]}}